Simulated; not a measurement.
{"formula": "Ni2CoSb", "space_group": "P4/mmm", "property": "band gap", "method": {"name": "HSE06, without phonons or spin–orbit coupling", "program": "dft", "known_error": "In our tests HSE06 closed several narrow gaps, of up to 0.3 eV, and an optical one of 0.75 eV. A zero can also be false where the real crystal has a lower symmetry."}, "notes": ["The run keeps the crystal's symmetry, so it could miss a gap that needs orbitals or charges to order.", "The remaining notes are on the crystal's structure and ground state.", "r²SCAN puts the magnetic metals Cr, Fe and Co too low in energy beside many of their compounds, so one that has been made can seem unstable, most of all where that element is among its competing phases.", "r²SCAN can give a metal moments that are too large, or that the real one lacks, and can choose the wrong order."], "structure": {"cell": {"a": 3.673, "c": 3.768}, "sites": [["Ni", "2e", 0, 0.5, 0.5], ["Co", "1a", 0, 0, 0], ["Sb", "1c", 0.5, 0.5, 0]], "relaxed_in": "r²SCAN", "starting_structure": "a calculated one from the Alexandria database"}, "values": {"band_gap_eV": 0.0}, "ground_state": {"method": "r²SCAN", "program": "dft", "energy_above_hull_meV_per_atom": 148, "band_gap_eV": 0.0, "band_gap_with_spin_orbit_eV": 0.0, "magnetic_order": "ferromagnetic"}, "notes_on_the_results": {"notes": ["Neither spin has a gap at the Fermi level in HSE06."]}, "run_times": {"this_property": ["HSE06 single point with band energies (4 atoms, 384 k-points, bands at 6 k-points, spin-polarised): 18 s on 16 vCPUs (AMD EPYC).", "HSE06 single point (4 atoms, 384 k-points, spin-polarised): 12 s on 16 vCPUs (AMD EPYC).", "Together these used 8.0 vCPU-minutes."]}}